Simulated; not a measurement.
{"formula": "Pb2InNpCl8", "space_group": "P2/m", "property": "relaxed structure and formation energy", "method": {"name": "r²SCAN+U (U = 1 eV on Np)", "program": "dft", "known_error": "On 18 oxides and halides of Np and Pu in our tests, each left out of the fit of its elements' energies, it missed measured formation enthalpies by 0.04 eV per atom on average, but, partly against estimated enthalpies, it put some halides 0.05 to 0.27 too low."}, "notes": ["The values with spin–orbit coupling rest on a further run, with no atom moved and the spins started along c. All the others leave it out. Without spin–orbit coupling, the formation energy of a compound of Pb or Bi is probably too low.", "The hull is built from a list of measured and predicted phases of these elements, in the same method. Most of those were relaxed by a learned potential and then loosely by DFT, which in a few left the potential's cell as it was.", "The energies of the metals with a U, and of O₂, F₂ and Cl₂, each have a shift that is fitted to measured formation enthalpies.", "In our tests on halides, partly against estimated enthalpies, the method favoured trivalent Np too much, by up to 0.25 eV per atom, which bears on the energy above the hull.", "A label such as Cl1 counts that element's sites, in the structure's order.", "The formation energy is relative to fcc Pb, tetragonal In, Np's fitted energy and Cl₂'s fitted energy.", "Our list of phases has no other structure of this formula, so none was compared.", "The moments on neptunium are the spins alone, without the orbital moment, which opposes the spin and is usually as large or larger. The real moments on neptunium, and their order, may be quite different, or they may vanish.", "Neptunium has no stable isotope, so this crystal is radioactive.", "The formation energy isn't corrected for spin–orbit coupling.", "In our tests on NpO₂ and PuO₂, the gap in r²SCAN+U was 0.9 to 1.4 eV too narrow (against the measured gaps in McCleskey et al., J. Appl. Phys. 113, 013515, 2013).", "With spin–orbit coupling a gap in r²SCAN+U is usually too narrow, so it needn't be nearer the real one than the gap without.", "r²SCAN+U can choose the wrong magnetic order, or give one to a crystal that really has none."], "caution": "Some of these results are doubtful; see the notes after them.", "values": {"formation_energy_eV_per_atom": -1.608, "energy_above_hull_meV_per_atom": 67, "band_gap_eV": 2.48, "gap_is_direct": false, "least_direct_gap_eV": 2.52, "density_g_per_cm3": 4.36, "volume_Å3_per_atom": 33.35, "magnetic_order": "ferromagnetic", "kind_of_order_is_decided_in_this_method": false, "net_moment_μB_per_formula_unit": 4.0, "band_gap_with_spin_orbit_eV": 1.65, "dimensions_of_bonding": 3, "is_polar": false, "nearest_neighbours_Å": {"Np–Cl": 2.75, "Pb–Cl": 2.82, "In–Cl": 3.09}, "neighbours": {"Pb": "6 Cl (2 at 2.82, 2 at 2.91 and 2 at 3.06 Å) [PbCl₆ octahedron, angles 78 to 99°]", "In": "6 Cl (2 at 3.09 and 4 at 3.14 Å) [InCl₆ octahedron, angles 75 to 105°]", "Np": "6 Cl (4 at 2.75 and 2 at 2.79 Å) [NpCl₆ octahedron, angles 86 to 94°]", "Cl1": "2 Pb at 2.82 Å and 1 In at 3.09 Å", "Cl2": "1 Np at 2.79 Å and 2 Pb at 3.06 Å", "Cl3": "1 Np at 2.75 Å, 1 Pb at 2.91 Å and 1 In at 3.14 Å"}, "lowest_mixture_of_other_formulas": [{"formula": "Pb2InCl5", "space_group": "P2_1/c", "share_of_atoms": 0.667, "formation_energy_eV_per_atom": -1.282, "structure_is_by_analogy": true}, {"formula": "NpCl3", "space_group": "P6_3/m", "share_of_atoms": 0.333, "formation_energy_eV_per_atom": -2.461, "structure_is_from": "the Materials Project"}], "energy_above_that_mixture_meV_per_atom": 67}, "structure": {"cell": {"a": 6.679, "b": 8.94, "c": 6.703, "beta": 90.56}, "sites": [["Pb", "2i", 0, 0.2455, 0], ["In", "1g", 0.5, 0, 0.5], ["Np", "1h", 0.5, 0.5, 0.5], ["Cl", "2m", 0.2307, 0, 0.8718], ["Cl", "2n", 0.255, 0.5, 0.834], ["Cl", "4o", 0.2535, 0.2788, 0.3518]], "relaxed_in": "r²SCAN+U (U = 1 eV on Np)", "before_relaxation": {"source": "a calculated one from the Alexandria database", "space_group": "P2/m", "cell": {"a": 6.705, "b": 8.973, "c": 6.853, "beta": 90.62}, "sites": [["Pb", "2i", 0, 0.2466, 0], ["In", "1g", 0.5, 0, 0.5], ["Np", "1h", 0.5, 0.5, 0.5], ["Cl", "2m", 0.2207, 0, 0.8591], ["Cl", "2n", 0.2468, 0.5, 0.8167], ["Cl", "4o", 0.2664, 0.2814, 0.3393]]}}, "notes_on_the_results": {"notes": ["DFT reaches this structure both by itself and after a learned potential has taken the relaxation's first steps. No distortion of lower symmetry was looked for, except any that an order of spins or orbitals brings, so the crystal may be unstable against one.", "Through its 6 Cl, Pb shares edges with 2 Pb, and corners with 4 In and 4 Np. Through its 6 Cl, In shares edges with 2 Np, and corners with 8 Pb. Through its 6 Cl, Np shares edges with 2 In, and corners with 8 Pb.", "The magnetic order is undecided, since the lowest states are too close to rank with confidence.", "Occupations of the f shells' natural orbitals, out of 1 for each spin, with U = 1 eV on Np: Np, majority 1.00 × 3, 0.99, 0.04 × 2, 0.01 and minority 0.04 × 2, 0.03, 0.01 × 3, 0.00. These 5f orbitals are found without spin–orbit coupling, which would mix them, so the real states are combinations of them.", "The electrons with a U may settle in several states, and this is the lowest that a search found in this cell.", "The band gap is indirect, from the zone-boundary point k = (0.5, 0.5, 0) to a point near k = (0.25, 0, −0.02). Both edges of the gap belong to the majority spin. The least direct gap within one spin lies at a point near k = (0.34, 0, 0.02). Here k is in the reciprocal axes of the conventional cell."]}, "run_times": {"relaxation_and_ground_state": ["The learned potential PET-OMat, first guess at the structure, which DFT may not use (12 atoms): 13 s on 4 vCPUs (Intel Xeon).", "r²SCAN+U single point, 15 runs (spin-polarised): from 36 s (12 atoms, 16 k-points, light settings) to 12 min (12 atoms, 24 k-points) on 4 vCPUs (Intel Xeon), summing to 50 min.", "r²SCAN+U single point, 3 runs (24 atoms, spin-polarised): from 99 s (16 k-points, light settings) to 3.6 min (60 k-points) on 16 vCPUs, summing to 8.8 min.", "r²SCAN+U search for the lowest filling of the orbitals, 3 runs (12 atoms, 8 k-points, spin-polarised, light settings): 2.8 to 3.7 min each on 4 vCPUs (Intel Xeon), summing to 10 min.", "r²SCAN+U relaxation, 5 runs (spin-polarised): from 90 s (12 atoms, 24 k-points, 14 steps) to 7.6 min (24 atoms, 60 k-points, 2 steps) on 16 vCPUs, summing to 19 min.", "r²SCAN+U relaxation (24 atoms, 60 k-points, spin-polarised, 2 steps): 8.5 min on 32 vCPUs (Intel Xeon).", "r²SCAN+U single point with band energies, 4 runs (12 atoms, spin-polarised): from 16 s (16 k-points, bands at 19 k-points) to 73 s (120 k-points, bands at 10 k-points) on 16 vCPUs, summing to 2.8 min.", "r²SCAN+U+SOC single point with band energies, 2 runs (12 atoms, 16 k-points): 3.0 min (bands at 19 k-points) and 17 min (with a search for the band edges over many further k-points) on 16 vCPUs (Intel Xeon).", "Together these used 22 vCPU-hours."]}}